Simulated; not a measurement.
{"formula": "YRuO4", "space_group": "P2_1/c", "property": "surface energy and band edges", "of": {"face": "(1 0 -1)", "termination": "Y, with RuO at 0.58 Å beneath it as cut"}, "method": {"name": "r²SCAN on a slab, with HSE06 for the band edges that are marked so", "program": "dft", "known_error": "Magnets with a gap are untested, and on ten faces of other crystals ionisation energies were on average 0.8 eV too low in r²SCAN and 0.4 eV off in HSE06, and up to 1.7 and 1.1 too low."}, "notes": ["The slab was started in the crystal's magnetic order, and no other was tried at the face.", "The band edges are the crystal's own, and leave out the face's states in the gap.", "The moments are sizes, for each element's outermost atoms, however deep those lie. Each is within a sphere whose radius is about 0.4 of its atom's shortest bond, so a change in that bond at the face changes the value by that alone.", "The cut parts a slightly buckled plane of atoms, and a face that ends in the whole plane can have very different values.", "The cut breaks 15.7 Y–O (2.22 to 2.92 Å) and 7.9 Ru–O (1.91 to 1.93 Å) bonds per nm², for the two new faces together.", "The slab's atoms weren't shaken in DFT, so any distortion that orders the orbitals at the face may have been missed. In our tests with a U on six faces whose ions have a choice of orbitals, shaking lowered two surface energies, by 12 and 23%.", "The slab is bare and stoichiometric. A learned potential (PET-OMat) chose its cut and starting positions, from which r²SCAN relaxed it, with its middle held. A reconstruction may have been missed.", "The remaining notes are on the crystal's structure and ground state.", "r²SCAN can choose the wrong magnetic order, or give one to a crystal that really has none."], "caution": "Some of these results are doubtful; see the notes after them.", "structure": {"cell": {"a": 7.444, "b": 5.297, "c": 7.377, "beta": 99.27}, "sites": [["Y", "4e", 0.1546, 0.218, 0.3945], ["Ru", "4e", 0.3365, 0.7286, 0.1975], ["O", "4e", 0.1113, 0.5184, 0.1746], ["O", "4e", 0.1833, 0.0046, 0.1221], ["O", "4e", 0.3309, 0.6351, 0.9436], ["O", "4e", 0.4373, 0.0997, 0.8017]], "relaxed_in": "r²SCAN", "starting_structure": "a calculated one from the Alexandria database", "slab": {"atoms": 144, "thickness_A": 16.9, "surface_cell": {"a": 5.3, "b": 19.2, "gamma": 90.0}}}, "values": {"surface_energy_J_per_m2": 1.47, "ionisation_energy_eV": 5.32, "electron_affinity_eV": 4.52, "ionisation_energy_hse06_eV": 6.27, "electron_affinity_hse06_eV": 4.38, "gap_at_face_eV": 0.07, "filled_surface_states_above_valence_top_eV": 0.73, "tensile_surface_stress_averaged_over_directions_N_per_m": -0.2, "outer_atoms_move_out_from_slab_middle_A": {"Y": -0.45}, "moment_within_spheres_of_topmost_atoms_μB": {"Ru": 0.41}, "their_moment_within_spheres_in_the_crystal_μB": {"Ru": 1.37}}, "ground_state": {"method": "r²SCAN", "program": "dft", "energy_above_hull_meV_per_atom": 0, "magnetic_order": "antiferromagnetic"}, "notes_on_the_results": {"notes": ["Relaxing moves O atoms by up to 2.0 Å, so the values are of a face that has rearranged, and may no longer end as it was cut.", "Another cut of this face gives 1.48 J/m².", "The remaining notes are on the crystal's structure and ground state.", "Without a U, the gap in r²SCAN of a compound with moments on an open d shell can be several times too narrow.", "The ground state leaves out spin–orbit coupling, which is strong on Ru, and can change or remove the moments, and with them the order and any gap."]}, "run_times": {"this_property": ["The learned potential PET-OMat, first guess at the structure, which DFT may not use (48 atoms): 14 s on 4 vCPUs (AMD EPYC).", "The learned potential PET-OMat, screening and relaxations of candidate slabs, 4 runs: from 2.8 min (at most 96 atoms, 1 face) to 22 min (at most 200 atoms, 10 faces) on 16 vCPUs (AMD EPYC), summing to 36 min.", "r²SCAN relaxation in a fixed cell, 14 runs (spin-polarised, cell with vacuum): from 1.8 min (48 atoms, 15 k-points, 12 steps) to 8.5 min (96 atoms, 35 k-points, 8 steps) on 16 vCPUs (AMD EPYC), summing to 69 min.", "r²SCAN single point, 21 runs (spin-polarised): from 25 s (48 atoms, 60 k-points) to 13 min (96 atoms, 88 k-points, cell with vacuum) on 16 vCPUs (AMD EPYC), summing to 65 min.", "HSE06 single point with band energies (48 atoms, 12 k-points, bands at 1 k-point, spin-polarised): 53 s on 32 vCPUs (AMD EPYC).", "r²SCAN single point with band energies, 6 runs (spin-polarised): from 11 s (48 atoms, 12 k-points, bands at 1 k-point) to 9.8 min (144 atoms, 12 k-points, bands at 18 k-points, cell with vacuum) on 16 vCPUs (AMD EPYC), summing to 33 min.", "HSE06 single point, 6 runs (spin-polarised, cell with vacuum): from 6.5 min (48 atoms, 12 k-points) to 30 min (96 atoms, 8 k-points) on 16 vCPUs (AMD EPYC), summing to 97 min.", "Together these used 81 vCPU-hours.", "These runs were for 6 cuts of its faces together."]}}